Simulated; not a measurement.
{"formula": "Na2PuS3", "space_group": "C2/m", "property": "orbital make-up of the electronic states", "method": {"name": "r²SCAN, with Löwdin's projections of the states", "program": "our DFT code", "known_error": "In our tests on 61 crystals, our DFT code and VASP agreed within 0.05 eV on a centre and 1 point on a share nine times in ten, but another choice of orbitals often changes a share by 10 to 60% of itself, and typically moves a centre by 0.1 eV, or by 0.3 for an early metal's d and 0.7 for a metal's p."}, "notes": ["Our DFT code projects the states on free atoms' orbitals, made orthogonal by Löwdin's method, and our own script averages over energy, so counts and shares are approximate.", "A shell's centre is the mean energy of the middle 80% of its filled states, over all its element's atoms, and its marks are the means around their 10% and 90% points. Its count includes its share of the bonds, so a formally empty shell has one too.", "Energies are from the valence-band top, and states are counted down to −12 eV, or −17 for Pu 6d and S 3p. A shell may have gaps between its marks, so its centre is a mean and needn't be a level. Weight in a distant band can pull a mark far out, and the centre too.", "In reality the 5f states of Pu are much changed by spin–orbit coupling and by correlation, which are left out, so their figures are only a rough guide.", "The shares of the highest filled and the lowest empty state are means over any states that are degenerate with them. Those within 0.3 eV can differ, since a flatter band nearby can outweigh that state.", "The rest of the states lies in shells that aren't named, such as most elements' outer s, or in no orbital, as between the atoms. Most metals' empty p shells aren't projected on, so their neighbours' counts and shares take in part of that weight.", "The d shell of Pu is wide enough to take in part of the neighbours' states, so its weight in the filled states can be too high.", "The remaining notes are on the crystal's structure and ground state.", "A partly filled 5f shell has several states in r²SCAN, and a calculation can end in one that is up to 0.1 eV per atom above the lowest, with another gap and another ranking of the magnetic orders.", "r²SCAN puts the filled 5f levels of plutonium too high and the empty ones too low, so the real gap may be much wider than r²SCAN's.", "r²SCAN can choose the wrong magnetic order, or give one to a crystal that really has none."], "caution": "The crystal's structure or ground state is in some doubt; see the notes after the results.", "structure": {"cell": {"a": 6.939, "b": 12.151, "c": 6.954, "beta": 109.88}, "sites": [["Na", "2a", 0, 0, 0], ["Na", "2d", 0, 0.5, 0.5], ["Na", "4g", 0, 0.3403, 0], ["Pu", "4h", 0, 0.167, 0.5], ["S", "4i", 0.2209, 0, 0.7294], ["S", "8j", 0.2459, 0.1784, 0.272]], "relaxed_in": "r²SCAN", "starting_structure": "a calculated one from the Alexandria database"}, "values": {"filled_shells": {"Pu 6d": {"electrons_per_atom": 2.4, "centre_eV": null, "lower_mark_eV": null, "upper_mark_eV": -1.6}, "Pu 5f": {"electrons_per_atom": 5.0, "centre_eV": -1.35, "lower_mark_eV": -2.3, "upper_mark_eV": -0.4}, "S 3p": {"electrons_per_atom": 4.7, "centre_eV": -1.91, "lower_mark_eV": -3.1, "upper_mark_eV": -0.8}}, "shares_within_0.3_eV_of_the_valence_band_top_percent": {"Pu 5f": 56, "S 3p": 41, "Pu 6d": 1, "the rest": 2}, "shares_within_0.3_eV_of_the_conduction_band_bottom_percent": {"Pu 5f": 87, "S 3p": 9, "Pu 6d": 2, "the rest": 2}, "shares_of_the_highest_filled_state_percent": {"S 3p": 58, "Pu 5f": 38, "the rest": 3}, "shares_of_the_lowest_empty_state_percent": {"Pu 5f": 97, "S 3p": 2, "the rest": 1}, "other_spins_edge_below_the_valence_band_top_eV": 0.85, "other_spins_edge_above_the_conduction_band_bottom_eV": 1.33, "top_and_bottom_have_opposite_spins": false}, "ground_state": {"method": "r²SCAN", "program": "our DFT code", "energy_above_hull_meV_per_atom": 0, "magnetic_order": "ferromagnetic", "kind_of_order_is_decided_in_this_method": false}, "notes_on_the_results": {"notes": ["Part of Pu 6d lies far down, among the s bands, which pull its lower mark down to −11.7 eV, and can pull its centre too, which comes out at −4.32 eV, so neither is given as a value.", "The remaining notes are on the crystal's structure and ground state.", "The ground state's moments on plutonium are the spins alone, without the orbital moments that spin–orbit coupling brings. The real moments on plutonium, and their order, may be quite different, or they may vanish.", "The magnetic order is undecided, since the lowest states are too close to rank with confidence.", "The gap depends on the order: in r²SCAN and on the same k-points, another state, with opposed spins and no net moment, has a gap that is 0.06 eV wider."]}, "run_times": {"this_property": ["Our DFT code, r²SCAN single point with density of states (12 atoms, 5×5×5 k-mesh, 900-point k-mesh for the density of states, spin-polarised): 2.5 min on 16 vCPUs (Intel Xeon)."]}}